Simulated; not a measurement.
{"guest": "Hf", "face": "MnP-type RhSi(011)", "about": "Hf in place of Si, from the face inwards. That bears on whether it gathers at the face of a growing film of RhSi, or is buried in it. The face was cut from the crystal with a = 5.57, b = 3.11, c = 6.39 Å, with Si outermost.", "method": "Plane-wave PAW DFT in VASP 6.6.1, with its usual datasets at 450 eV. rev-vdW-DF2 made the structures, from the proposals of the learned potential PET-MAD. RPBE, BEEF-vdW and r²SCAN+rVV10 are single points on those, with all lengths scaled to each one's own lattice. The face is an ideal one, in a small cell with no other defect, and energies are electronic unless they say otherwise. The slab is Rh32Si32, 9.8 Å thick with its lowest 20 atoms held, in a cell of 0.79 nm² by 23.6 Å. Its k-mesh is 3×3 for structures and 4×4 shifted for energies, which are extrapolated from a Gaussian smearing of 0.2 eV, and have a dipole correction. The slab's runs have no spin, and each state was tested for a magnet from one start in rev-vdW-DF2. Against rev-vdW-DF2's, lengths are +0.8% in RPBE, +0.5% in BEEF-vdW, -0.5% in r²SCAN+rVV10. The guest is counted from solid Hf, and the atom that it replaces from solid Si, which needn't be in equilibrium with this compound.", "search": "One Si atom was replaced in each of 4 of its planes. At each site, PET-MAD relaxed 32 starts up to 1.5 Å off the site, and DFT the lowest one or two that stayed within 2.4 Å of it and left the other atoms on theirs. Any structure in which whole planes of the film had slid was set aside, even if lower, since these values are for the unfaulted film. The guest may be lower between the atoms, on top of the face, or where a neighbour has filled the site, none of which is sought here, and nor is any barrier.", "known_errors": ["Our check against measurements, mostly quoted ones, had only lone atoms in pure metals, with no halogen and only two on a lattice site. It added the interstitials' zero-point energies. For the deepest H's energy against the enthalpy of solution in the bulk, in 14 cases (H), rev-vdW-DF2 was off by a mean 0.11 eV (24% of their mean size), and by 21% in the changes between them, which met our mark. The first figure is 42% in RPBE, 52% in BEEF-vdW and 23% in r²SCAN+rVV10. For the face's state against the deepest, beside the enthalpy of segregation, in 15 cases (C, S, Si and H), rev-vdW-DF2 was off by a mean 0.29 eV (23% of their mean size), and by 56% in the changes between them, which missed our mark. The first figure is 25% in RPBE, 25% in BEEF-vdW and 30% in r²SCAN+rVV10. Those on a lattice site were off by 0.70 eV (50%) and 0.75 eV (79%), against measurements that we had marked beforehand as weak.", "In random samples, the differences between a case's states and tops moved by a mean 0.01 eV (1% of their mean size) and at most 0.10 eV, in 174 cases, with two more k-points each way in rev-vdW-DF2. Lone atoms' formation energies then moved by a mean 0.01 eV (1% of their mean size) and at most 0.14 eV, in 171 cases. The Bader charges' grid wasn't tested.", "Our DFT code, a second code with its own datasets, differed on the energies between states and tops by a mean 0.02 eV (1% of their mean size) and at most 0.14 eV, in 122 cases, and in r²SCAN+rVV10 by a mean 0.02 eV (1% of their mean size) and at most 0.15 eV, in 122 cases. It didn't repeat the formation energies.", "On lattice sites, a larger slab moved those differences in rev-vdW-DF2 by a mean 0.11 eV (13% of their mean size) and at most 0.53 eV, in 18 cases, and the formation energies by a mean 0.09 eV (5% of their mean size) and at most 0.59 eV, in 20 cases.", "Between the atoms, a larger slab moved those differences in rev-vdW-DF2 by a mean 0.08 eV (4% of their mean size) and at most 0.37 eV, in 9 cases, and the formation energies by a mean 0.05 eV (4% of their mean size) and at most 0.20 eV, in 9 cases.", "With three times the starts, on the same potential, 1 of 119 states and 1 of 15 tops were new or over 0.05 eV lower."], "sites": [{"site_under_the_outermost_atoms_Å": 0.0, "the_guest_lies": "in the site", "formation_energy_eV": {"rev-vdW-DF2": 0.39, "RPBE": 0.5, "BEEF-vdW": 0.47, "r²SCAN+rVV10": 0.43, "range": "0.11 eV, 25% of their mean size", "signs": "agree"}, "energy_over_that_at_4.2_Å_eV": {"rev-vdW-DF2": -0.67, "RPBE": -0.65, "BEEF-vdW": -0.75, "r²SCAN+rVV10": -0.8, "range": "0.15 eV, 21% of their mean size", "signs": "agree"}, "in_rev-vdW-DF2": {"move_off_the_site_Å": 0.55, "height_over_the_clean_face's_outermost_atoms_Å": 0.55, "nearest_neighbours_Å": {"Rh": [2.58, 2.58, 2.62, 2.63], "Si": [2.83]}, "bader_charge_e": 1.32, "largest_move_of_a_film_atom_Å": 0.15, "it_and_its_neighbours_Å": "Hf 0.00 0.00 0.55; Rh -2.28 0.46 -0.57; Rh 2.23 0.53 -0.64; Rh 1.01 -1.98 -0.84; Rh -0.13 2.26 -0.79; Si -1.31 -1.61 -1.38"}}, {"site_under_the_outermost_atoms_Å": 1.4, "the_guest_lies": "in the site", "formation_energy_eV": {"rev-vdW-DF2": 0.98, "RPBE": 1.05, "BEEF-vdW": 1.05, "r²SCAN+rVV10": 1.12, "range": "0.14 eV, 13% of their mean size", "signs": "agree"}, "energy_over_that_at_4.2_Å_eV": {"rev-vdW-DF2": -0.09, "RPBE": -0.09, "BEEF-vdW": -0.16, "r²SCAN+rVV10": -0.11, "range": "0.07 eV, 62% of their mean size", "signs": "agree"}, "in_rev-vdW-DF2": {"move_off_the_site_Å": 0.57, "height_over_the_clean_face's_outermost_atoms_Å": -1.52, "nearest_neighbours_Å": {"Rh": [2.54, 2.54, 2.57, 2.62, 2.65, 2.69], "Si": [2.79, 3.05]}, "bader_charge_e": 1.54, "largest_move_of_a_film_atom_Å": 0.61, "it_and_its_neighbours_Å": "Hf 0.00 0.00 -1.52; Rh 0.73 0.91 -3.77; Rh 2.21 -0.16 -0.27; Rh -0.05 -2.14 -0.09; Rh -1.48 -1.00 -3.43; Rh -2.52 -0.28 -0.75; Rh -1.16 2.21 -0.51; Si 1.09 1.89 0.22; Si -0.20 2.87 -2.54"}}, {"site_under_the_outermost_atoms_Å": 2.6, "the_guest_lies": "in the site", "formation_energy_eV": {"rev-vdW-DF2": 0.19, "RPBE": 0.22, "BEEF-vdW": 0.21, "r²SCAN+rVV10": 0.21, "range": "0.03 eV, 14% of their mean size", "signs": "agree"}, "energy_over_that_at_4.2_Å_eV": {"rev-vdW-DF2": -0.88, "RPBE": -0.93, "BEEF-vdW": -1.0, "r²SCAN+rVV10": -1.02, "range": "0.14 eV, 15% of their mean size", "signs": "agree"}, "in_rev-vdW-DF2": {"move_off_the_site_Å": 0.35, "height_over_the_clean_face's_outermost_atoms_Å": -2.23, "nearest_neighbours_Å": {"Rh": [2.48, 2.59, 2.59, 2.66, 2.66, 2.7], "Si": [2.9, 2.95]}, "bader_charge_e": 1.6, "largest_move_of_a_film_atom_Å": 0.57, "it_and_its_neighbours_Å": "Hf 0.00 0.00 -2.23; Rh 0.54 1.00 -0.01; Rh -0.89 2.11 -3.42; Rh -0.77 -1.57 -0.31; Rh 0.23 -2.44 -3.26; Rh -2.18 -0.49 -3.66; Rh 2.35 -0.54 -3.45; Si 1.41 1.56 -4.23; Si 2.73 0.57 -1.26"}}, {"site_under_the_outermost_atoms_Å": 4.2, "the_guest_lies": "in the site", "formation_energy_eV": {"rev-vdW-DF2": 1.07, "RPBE": 1.15, "BEEF-vdW": 1.22, "r²SCAN+rVV10": 1.23, "range": "0.16 eV, 14% of their mean size", "signs": "agree"}, "in_rev-vdW-DF2": {"move_off_the_site_Å": 0.59, "height_over_the_clean_face's_outermost_atoms_Å": -4.24, "nearest_neighbours_Å": {"Rh": [2.5, 2.55, 2.62, 2.64, 2.64, 2.65], "Si": [2.86, 2.99]}, "bader_charge_e": 1.56, "largest_move_of_a_film_atom_Å": 0.67, "it_and_its_neighbours_Å": "Hf 0.00 0.00 -4.24; Rh -0.62 -0.92 -6.48; Rh 0.90 -2.12 -3.15; Rh 2.21 0.48 -2.91; Rh 0.71 1.67 -6.15; Rh -0.26 2.47 -3.33; Rh -2.35 0.54 -3.14; Si -1.44 -1.58 -2.33; Si -2.77 -0.48 -5.25"}}], "doubts": ["Some of these results are doubtful; see the notes after them."], "notes_on_the_results": {"doubts": ["The state at 1.4 Å has a whole plane of the film shifted sideways by 0.3 Å, so its energy may depend on the slab's size.", "The state at 4.2 Å has a whole plane of the film shifted sideways by 0.5 Å, so its energy may depend on the slab's size."]}, "run_times": ["rev-vdW-DF2 single points on a crystal at several volumes in VASP, 3 runs (2 to 8 atoms): 280 to 872 s each on 16 vCPUs (AMD EPYC, Intel Xeon).", "RPBE single points on a crystal at several volumes in VASP, 3 runs (2 to 8 atoms): 23 to 295 s each on 16 vCPUs (AMD EPYC).", "BEEF-vdW single points on a crystal at several volumes in VASP, 3 runs (2 to 8 atoms): 395 to 846 s each on 16 vCPUs (AMD EPYC).", "r²SCAN+rVV10 single points on a crystal at several volumes in VASP, 3 runs (2 to 8 atoms): 334 to 819 s each on 16 vCPUs (AMD EPYC, Intel Xeon).", "a search with the learned potential PET-MAD, 5 runs (64 atoms): 43 to 62 s each on 16 vCPUs (AMD EPYC, Intel Xeon).", "rev-vdW-DF2 relaxation of a slab in VASP, with the learned potential PET-MAD choosing the steps, 7 runs (64 atoms): 610 to 1,167 s each on 16 vCPUs (AMD EPYC, Intel Xeon).", "rev-vdW-DF2 single point on a slab in VASP, with Bader's charges by critic2, 5 runs (64 atoms): 463 to 755 s each on 16 vCPUs (AMD EPYC, Intel Xeon).", "RPBE, BEEF-vdW and r²SCAN+rVV10 single points on a slab in VASP, 5 runs (64 atoms): 2,163 to 6,116 s each on 16 vCPUs (AMD EPYC).", "rev-vdW-DF2 test for spin in VASP, 5 runs (64 atoms): 1,634 to 2,206 s each on 16 vCPUs (AMD EPYC, Intel Xeon)."]}